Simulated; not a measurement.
{"formula": "Zr4NiGe", "space_group": "P4/mcc", "property": "relaxed structure and formation energy", "method": {"name": "r²SCAN", "program": "dft", "known_error": "On alloys and other crystals with few anions or none in our tests, it missed measured formation enthalpies by 0.05 eV per atom and volumes by 1.5% on average. Its competing phases and elements may have used any of our builds. Put on one zero, their energies agreed within 0.13 meV per atom in nine of ten, but about one magnetic run in fifty ended in another state."}, "notes": ["A learned potential took the relaxation's first steps, and DFT finished it. No distortion of lower symmetry was looked for, except any that an order of spins or orbitals brings, so the crystal may be unstable against one.", "The hull is built from a list of measured and predicted phases of these elements, in the same method. Most of those were relaxed by a learned potential and then loosely by DFT, which in a few left the potential's cell as it was.", "In our tests the cohesive energies of 22 transition metals missed by 0.4 eV per atom on average, and a compound carries its elements' errors in proportion.", "The states at the Fermi level are averaged over about 0.1 eV.", "The formation energy is relative to ω-Zr (lower in r²SCAN than its usual form), ferromagnetic fcc Ni and diamond Ge."], "caution": "Some of these results are doubtful; see the notes after them.", "structure": {"cell": {"a": 6.574, "c": 5.372}, "sites": [["Zr", "8m", 0.1529, 0.3333, 0], ["Ni", "2a", 0, 0, 0.25], ["Ge", "2c", 0.5, 0.5, 0.25]], "relaxed_in": "r²SCAN", "before_relaxation": {"source": "a calculated one from the Alexandria database", "space_group": "P4/mcc", "cell": {"a": 6.624, "c": 5.346}, "sites": [["Zr", "8m", 0.152, 0.3344, 0], ["Ni", "2a", 0, 0, 0.25], ["Ge", "2c", 0.5, 0.5, 0.25]]}}, "values": {"formation_energy_eV_per_atom": -0.511, "energy_above_hull_meV_per_atom": 44, "cohesive_energy_eV_per_atom": 5.73, "band_gap_eV": 0.0, "states_at_fermi_level_per_eV_per_atom": 0.86, "unenhanced_sommerfeld_coefficient_mJ_per_K2_per_mol_of_atoms": 2.03, "density_g_per_cm3": 7.1, "volume_Å3_per_atom": 19.34, "magnetic_order": "ferromagnetic", "kind_of_order_is_decided_in_this_method": false, "net_moment_μB_per_formula_unit": 0.29, "dimensions_of_bonding": 3, "is_polar": false, "nearest_neighbours_Å": {"Ge–Ge": 2.69, "Ni–Ni": 2.69, "Zr–Ni": 2.76}, "neighbours": {"Zr": "2 Ni at 2.76 Å, 2 Ge at 2.87 Å and 11 Zr at 2.97 to 3.58 Å", "Ni": "2 Ni at 2.69 Å and 8 Zr at 2.76 Å", "Ge": "2 Ge at 2.69 Å and 8 Zr at 2.87 Å"}, "lowest_mixture_of_other_formulas": [{"formula": "Zr2Ge", "space_group": "I4/mcm", "share_of_atoms": 0.5, "formation_energy_eV_per_atom": -0.806, "structure_is_by_analogy": true}, {"formula": "Zr2Ni", "space_group": "I4/mcm", "share_of_atoms": 0.5, "formation_energy_eV_per_atom": -0.305, "structure_is_from": "the Materials Project"}], "energy_above_that_mixture_meV_per_atom": 44}, "notes_on_the_results": {"notes": ["Its moments are too faint for the states to be ranked, so the kind of order isn't decided.", "Another structure of this formula, one from Alexandria in space group I422, lies 2 meV per atom above the crystal, which counts as a tie, and has nearly the same volume.", "DFT often gives a metal weak moments that the real one lacks, so this one's may not be real."]}, "run_times": {"relaxation_and_ground_state": ["The learned potential PET-OMat, first guess at the structure, which DFT may not use (12 atoms): 8 s on 4 vCPUs (Intel Xeon).", "r²SCAN single point, 7 runs (12 atoms): from 24 s (144 k-points, light settings) to 1.8 min (144 k-points, spin-polarised, light settings) on 4 vCPUs (Intel Xeon), summing to 7.1 min.", "r²SCAN single point, 3 runs (spin-polarised): from 21 s (24 atoms, 72 k-points, light settings) to 41 s (12 atoms, 144 k-points, light settings) on 16 vCPUs (Intel Xeon), summing to 96 s.", "r²SCAN relaxation, 2 runs (12 atoms, 160 k-points, spin-polarised, 6 steps): 16 to 34 s each on 16 vCPUs.", "r²SCAN single point with band energies (12 atoms, 384 k-points, bands at 100 k-points, spin-polarised): 27 s on 16 vCPUs (Intel Xeon).", "Together these used 75 vCPU-minutes."]}}